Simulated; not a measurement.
{"formula": "RbNa2CuS2", "space_group": "I4/mmm", "property": "Bader charges", "method": {"name": "r²SCAN+rVV10, with Bader's analysis of the density", "program": "our DFT code", "known_error": "In our tests on over 100 crystals, our DFT code's and VASP's mean charges of an element differed by 0.01 e in the median, and by about 0.3 e at most, in perchlorates, where our DFT code's match a calculation with all the electrons."}, "notes": ["A Bader charge is not an oxidation state: in a salt it's usually smaller, and in an alloy it also counts how the atoms share the space.", "Our own script averages the atoms' charges, and gives any maximum of the density on a bond between two like atoms of a non-metal or metalloid to those atoms.", "The remaining notes are on the crystal's structure and ground state.", "r²SCAN+rVV10 puts Cu's and Ag's filled d levels too high, so such a compound's gap is typically 0.6 to 1.1 eV too narrow, and can close."], "values": {"mean_charges_e": {"Rb": 0.8, "Na": 0.83, "Cu": 0.21, "S": -1.34}, "mean_basin_volumes_Å3": {"Rb": 31.9, "Na": 10.1, "Cu": 21.8, "S": 42.5}}, "structure": {"cell": {"a": 4.798, "c": 13.795}, "sites": [["Rb", "2a", 0, 0, 0], ["Na", "4d", 0, 0.5, 0.25], ["Cu", "2b", 0, 0, 0.5], ["S", "4e", 0, 0, 0.3481]], "relaxed_in": "r²SCAN+rVV10", "starting_structure": "a calculated one, made by putting other elements into a structure from the Materials Project or the Crystallography Open Database and relaxing it with the learned potential PET-OMat"}, "ground_state": {"method": "r²SCAN+rVV10", "program": "our DFT code", "energy_above_hull_meV_per_atom": 29, "magnetic_order": "none"}, "notes_on_the_results": {"notes": ["The remaining notes are on the crystal's structure and ground state.", "The crystal's relaxation began in space group I4mm with 6 atoms in the primitive cell, and ended within 0.03 Å of the higher symmetry of space group I4/mmm."]}, "run_times": {"this_property": ["Our DFT code, r²SCAN+rVV10 single point with Bader charges (6 atoms, 243 k-points): 21 s on 4 vCPUs (Intel Xeon)."]}}